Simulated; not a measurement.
{"formula": "NaNbO2", "space_group": "P6_3/mmc", "property": "lattice thermal conductivity", "of": {"temperature_K": 600}, "method": {"name": "the phonons' Boltzmann equation with three-phonon, four-phonon and isotope scattering, and wave-like tunnelling between branches, on forces from r²SCAN", "program": "The DFT code, phono3py 4.13 and FourPhonon 1.3, with our own scripts for the force constants", "known_error": "In our test of r²SCAN near 300 K on 44 crystals that are bonded in three dimensions, it lay typically 13% above single crystals' measured values and 50% above polycrystals', and one in ten was off by a factor of 2."}, "notes": ["The conductivity is a mean over directions, for the perfect lattice as it is at 0 K, whether or not that survives to this temperature.", "The force constants were fitted to the forces in 78 randomly displaced supercells, with Born charges found by perturbation theory with r²SCAN.", "The strongest bonds set the cubic forces' share, which says little of a loosely held atom.", "The carriers' medians are weighted by the heat that each mode carries, and that of the free path needn't be the product of the other two. These medians follow whichever modes still carry the heat, so more scattering can raise them.", "The carriers' speed along a direction is only its part that way, and the figures that name no direction are of the mean.", "Branches are counted from the lowest at each wavevector.", "The phonons' mesh has 1,445 wavevectors, and a listed mode's share of the heat is that of all its equivalent wavevectors together. The modes nearest Γ also stand for the longer waves that the mesh misses, so their shares, and those of the lowest frequencies, depend on the mesh.", "Tunnelling between branches is in the conductivity, and is left out of the shares of the heat and of the medians.", "The grains' walls are taken to scatter every phonon. The values by axis within one grain include tunnelling.", "The crystal is taken as perfectly ordered, and any mixing of its elements on one kind of site, as in a solid solution, would usually lower the conductivity, and greatly if their masses differ widely.", "Wavevectors q are in the reciprocal axes of the conventional cell.", "The remaining notes are on the crystal's structure and ground state.", "The gap in r²SCAN is typically 20 to 30% too narrow, by our tests."], "structure": {"cell": {"a": 2.957, "c": 11.507}, "sites": [["Na", "2a", 0, 0, 0], ["Nb", "2c", "1/3", "2/3", 0.25], ["O", "4f", "1/3", "2/3", 0.6367]], "relaxed_in": "r²SCAN", "starting_structure": "a measured one from the Crystallography Open Database"}, "values": {"conductivity_W_per_m_K": 13, "conductivity_by_axis_W_per_m_K": {"a": 18, "b": 18, "c": 3.9}, "isotopically_pure_conductivity_W_per_m_K": 13, "conductivity_in_100_nm_grains_W_per_m_K": 10, "conductivity_by_axis_within_one_100_nm_grain_W_per_m_K": {"a": 14, "b": 14, "c": 2.8}, "frequency_below_which_heat_is_carried_in_100_nm_grains_cm-1": {"50%": 170, "90%": 303}, "percent_of_heat_by_the_lowest_three_branches_in_100_nm_grains": 45, "lattice_thermal_diffusivity_mm2_per_s": 3.7, "isochoric_heat_capacity_MJ_per_m3_K": 3.54, "heat_carriers": {"median_free_path_nm": 16, "median_speed_km_per_s": 4.1, "median_lifetime_ps": 4.0, "percent_of_heat_capacity_that_carries_half_the_heat": 3.2}, "heat_carriers_along_the_best_direction": {"median_speed_km_per_s": 3.3, "median_lifetime_ps": 3.9, "percent_of_heat_capacity_that_carries_half_the_heat": 2.2}, "heat_carriers_along_the_worst_direction": {"median_speed_km_per_s": 3.0, "median_lifetime_ps": 8.2, "percent_of_heat_capacity_that_carries_half_the_heat": 0.33}, "frequency_below_which_heat_is_carried_cm-1": {"50%": 153, "90%": 289}, "percent_of_heat_by_frequency_cm-1": {"0 to 50": 7, "50 to 100": 20, "100 to 150": 22, "150 to 200": 21, "200 to 250": 15, "250 to 300": 7, "300 to 350": 4, "over 350": 4}, "percent_of_heat_by_branch": {"1": 11, "2": 18, "3": 21, "4": 10, "5": 12, "6": 7, "7 to 24": 20}, "modes_that_carry_the_most_heat": [{"branch": 3, "at": "q = (1/17, 0, 0)", "equivalent_wavevectors": 6, "frequency_cm-1": 63, "speed_km_per_s": 8.2, "lifetime_ps": 36, "percent_of_heat": 7.2}, {"branch": 2, "at": "q = (1/17, 0, 0)", "equivalent_wavevectors": 6, "frequency_cm-1": 37, "speed_km_per_s": 4.8, "lifetime_ps": 37, "percent_of_heat": 2.5}, {"branch": 3, "at": "q = (1/17, 0, 1/5)", "equivalent_wavevectors": 12, "frequency_cm-1": 71, "speed_km_per_s": 7.5, "lifetime_ps": 9.0, "percent_of_heat": 2.5}, {"branch": 5, "at": "q = (2/17, 0, 1/5)", "equivalent_wavevectors": 12, "frequency_cm-1": 128, "speed_km_per_s": 7.6, "lifetime_ps": 7.8, "percent_of_heat": 1.6}, {"branch": 5, "at": "q = (2/17, 1/17, 1/5)", "equivalent_wavevectors": 24, "frequency_cm-1": 164, "speed_km_per_s": 7.0, "lifetime_ps": 4.7, "percent_of_heat": 1.6}, {"branch": 4, "at": "q = (2/17, 0, 0)", "equivalent_wavevectors": 6, "frequency_cm-1": 124, "speed_km_per_s": 7.8, "lifetime_ps": 11, "percent_of_heat": 1.2}, {"branch": 3, "at": "q = (0, 0, 1/5)", "equivalent_wavevectors": 2, "frequency_cm-1": 40, "speed_km_per_s": 6.7, "lifetime_ps": 36, "percent_of_heat": 1.2}, {"branch": 2, "at": "q = (1/17, 0, 2/5)", "equivalent_wavevectors": 12, "frequency_cm-1": 64, "speed_km_per_s": 4.6, "lifetime_ps": 15, "percent_of_heat": 1.2}], "heat_capacity_weighted_anharmonic_linewidth_percent_of_frequency": 2.0, "cubic_forces_at_classical_thermal_displacements_percent_of_harmonic": 17, "four_phonon_percent_of_heat_carrying_phonons_scattering": 11, "tunnelling_percent_of_conductivity": 2}, "ground_state": {"method": "r²SCAN", "program": "dft", "energy_above_hull_meV_per_atom": 0, "magnetic_order": "none"}, "notes_on_the_results": {"notes": ["The conductivity would be 13% higher without four-phonon scattering, and 2% lower in the relaxation-time approximation.", "Our own correction for the longest sound waves, which phono3py's mesh samples poorly, gives 7% of the conductivity.", "By the fitted force constants, the lowest optical mode at Γ is 79 cm⁻¹, moving the atoms mostly perpendicular to c, with 79% of its kinetic energy on Nb and 21% on O; and the lowest mode of the waves that double the cell, at A, is 53 cm⁻¹, moving the atoms mostly perpendicular to c, with 68% of its kinetic energy on Nb, 21% on O and 10% on Na. A mode can be low because its atoms are heavy, so these shares needn't show which atom is held most loosely.", "A separate calculation of its harmonic spectrum, by frozen waves, found no imaginary mode at its own wavevectors."]}, "run_times": {"this_property": ["Drawing of randomly displaced supercells: 1 s on 4 vCPUs (AMD EPYC).", "r²SCAN single point, 44 runs: from 7 s (24 atoms, 50 k-points) to 15 s (40 atoms, 24 k-points) on 16 vCPUs (AMD EPYC), summing to 8.6 min.", "r²SCAN single point, 38 runs: from 11 s (24 atoms, 32 k-points) to 24 s (32 atoms, 24 k-points) on 4 vCPUs (AMD EPYC), summing to 11 min.", "r²SCAN DFPT permittivity and Born charges with their ground state (8 atoms, 243 k-points, further k-points of its own for the field's response): 22 s on 4 vCPUs (AMD EPYC).", "phono3py and FourPhonon, phonon Boltzmann transport with three-phonon scattering and randomly sampled four-phonon processes, after a fit of force constants to given forces (8 atoms, 1,445 three-phonon q-points): 5.8 min on 16 vCPUs (AMD EPYC).", "Together these used 4.6 vCPU-hours."]}}